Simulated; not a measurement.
{"formula": "CsSrPSe4", "space_group": "P2_1/m", "property": "band gap", "method": {"name": "HSE06, without phonons or spin–orbit coupling, but for the values that name the coupling", "program": "dft", "known_error": "In our tests on 150 semiconductors to which it gave 1 to 4 eV, HSE06 missed the measured gap by 0.3 eV on average, and was up to about 1 eV too narrow in ionic ones."}, "notes": ["HSE06's band edges were sought on its k-mesh, at points where the ground state's bands lie at or near their edges, and where its own levels pointed to a narrower gap. So a place that symmetry doesn't fix is usually taken from those bands, and is only rough.", "Coordinates of k are in the reciprocal axes of the conventional cell."], "structure": {"cell": {"a": 6.743, "b": 7.106, "c": 9.806, "beta": 110.08}, "sites": [["Cs", "2e", 0.2097, 0.25, 0.422], ["Sr", "2e", 0.2729, 0.25, 0.9584], ["P", "2e", 0.6828, 0.25, 0.8105], ["Se", "2e", 0.8675, 0.25, 0.0455], ["Se", "2e", 0.8809, 0.25, 0.6741], ["Se", "4f", 0.4761, -0.0003, 0.7678]], "relaxed_in": "r²SCAN+rVV10", "starting_structure": "a calculated one from the Alexandria database"}, "values": {"band_gap_eV": 2.51, "gap_type": "indirect, but nearly direct", "valence_top_at": "near k = (0.38, 0, −0.23)", "conduction_bottom_at": "zone-boundary point k = (0.5, 0, 0)", "least_direct_gap_eV": 2.52, "least_direct_gap_at": "zone-boundary point k = (0.5, 0, 0)", "band_gap_with_spin_orbit_eV": 2.5}, "ground_state": {"method": "r²SCAN+rVV10", "program": "dft", "energy_above_hull_meV_per_atom": 0, "band_gap_eV": 1.9, "magnetic_order": "none"}, "notes_on_the_results": {"notes": ["At their nearest, the two edges' k-points lie 0.23 Å⁻¹ apart.", "The gap with spin–orbit coupling is HSE06's, less the 0.01 eV that the coupling takes from the gap in r²SCAN on this structure."]}, "run_times": {"this_property": ["HSE06 single point with band energies (14 atoms, 24 k-points, bands at 4 k-points): 37 s on 16 vCPUs (Intel Xeon).", "r²SCAN single point, 2 runs (14 atoms): 19 s (24 k-points) and 47 s (90 k-points) on 4 vCPUs (Intel Xeon).", "r²SCAN single point with band energies (14 atoms, 24 k-points, bands at 86 k-points): 25 s on 16 vCPUs (Intel Xeon).", "r²SCAN single point with band energies, 2 runs (14 atoms, 24 k-points): 21 s (bands at 10 k-points) and 29 s (bands at 27 k-points) on 4 vCPUs (Intel Xeon).", "r²SCAN+SOC single point with band energies (14 atoms, 24 k-points, with a search for the band edges over many further k-points): 30 s on 16 vCPUs (Intel Xeon).", "Together these used 32 vCPU-minutes.", "Of these, the runs added for a study of the band edges with spin–orbit coupling (methods run: r²SCAN, r²SCAN+SOC) used 22 vCPU-minutes.", "A calculation may also rest on runs that weren't added for it."]}}